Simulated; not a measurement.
{"formula": "Ca2FeIr3Ga4", "space_group": "P-4m2", "property": "plasma frequency and Fermi velocity", "method": {"name": "r²SCAN", "program": "The DFT code and BoltzTraP2 26.3.1", "known_error": "In our tests on 28 metals, its plasma frequencies missed the measured ones by 13% in the median and were mostly too high, most of all in the magnets Fe and FeSn, at 1.7 and 2.6 times the measured."}, "notes": ["BoltzTraP2 interpolated the bands from 288 irreducible k-points. The sums over the Fermi surface are at 300 K, without spin–orbit coupling. The plasma frequency is Drude's, unscreened. All electrons are taken to have one mean free path λ, which isn't calculated. Correlations that make electrons heavier are left out.", "These are the figures of the magnetic order that is given, and can change much with that order.", "The remaining notes are on the crystal's structure and ground state.", "r²SCAN puts the magnetic metals Cr, Fe and Co too low in energy beside many of their compounds, so one that has been made can seem unstable, most of all where that element is among its competing phases.", "r²SCAN can give a metal moments that are too large, or that the real one lacks, and can choose the wrong order."], "values": {"plasma_frequency_eV": 3.75, "rms_fermi_velocity_1e5_m_per_s": 4.97, "resistivity_times_mean_free_path_1e-16_ohm_m2": 18.6, "lowest_plasma_frequency_eV": 2.92, "highest_plasma_frequency_eV": 4.1, "resistivity_times_mean_free_path_along_best_axis_1e-16_ohm_m2": 15.5, "resistivity_times_mean_free_path_along_worst_axis_1e-16_ohm_m2": 30.5, "spin_polarisation_of_current_percent": 23}, "structure": {"cell": {"a": 4.032, "c": 10.986}, "sites": [["Ca", "2g", 0, 0.5, 0.2532], ["Fe", "1a", 0, 0, 0], ["Ir", "1b", 0.5, 0.5, 0], ["Ir", "2g", 0, 0.5, 0.6357], ["Ga", "1c", 0.5, 0.5, 0.5], ["Ga", "1d", 0, 0, 0.5], ["Ga", "2g", 0, 0.5, 0.863]], "relaxed_in": "r²SCAN", "starting_structure": "a calculated one from the Alexandria database"}, "ground_state": {"method": "r²SCAN", "program": "dft", "energy_above_hull_meV_per_atom": 76, "magnetic_order": "ferromagnetic"}, "notes_on_the_results": {"notes": ["The plasma frequency is 4.10 eV in the ab plane and 2.92 along c, with a root mean square of 3.75.", "The resistivity times λ is 15.5 × 10⁻¹⁶ Ω m² in the ab plane and 30.5 along c, with a harmonic mean of 18.6.", "The mean plasma frequency is 2.94 eV for the majority spin and 2.33 eV for the minority spin, which add in squares. In these sums the two spins have 0.17 and 0.22 states per eV and atom, with root-mean-square velocities of 5.85 and 4.14 × 10⁵ m/s. With one relaxation time, the current's spin polarisation is 23%, in favour of the majority spin."]}, "run_times": {"this_property": ["r²SCAN single point with band energies, 5 runs (10 atoms, 864 k-points, spin-polarised): from 37 s (bands at 50 k-points) to 79 s (bands at 320 k-points) on 16 vCPUs (AMD EPYC), summing to 5.2 min.", "BoltzTraP2, band interpolation and Boltzmann transport, 3 runs (10 atoms, 19 bands): from 8 s (50 irreducible k-points) to 10 s (126 irreducible k-points) on 4 vCPUs (AMD EPYC), summing to 27 s.", "Together these used 85 vCPU-minutes."]}}